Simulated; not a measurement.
{"title": "In dissolved in hexagonal VN", "series": ["Guests in hexagonal VN, between the sites", "Guests in hexagonal VN, on the N site", "Guests in hexagonal VN, on the V site", "In in conducting nitrides, between the sites", "In in conducting nitrides, on a metal's site", "In in conducting nitrides, on a non-metal's site"], "method": "Plane-wave PAW DFT in our DFT code, in a neutral periodic cell of the ideal crystal, of fixed size, at 0 K, with no zero-point energy or spin–orbit coupling. The learned potential PET-OMat-S 1.0 proposed starting structures, and gives none of the values. r²SCAN relaxed them with quicker settings: a 2×2×2 k-mesh, a smearing of 0.2 eV, coarser grids, larger cores for a host's late metals, and plane waves that fade out around 390 eV. r²SCAN's energies are single points at those structures, on a 6×6×6 mesh (interpolated from a coarser one) with that cutoff at 510 eV and a search for lower electronic and magnetic states, and are extrapolated from a smearing of 0.1 eV to none. PBEsol, RPBE and optB86b-vdW gave single points on the coarse mesh, with spin only where r²SCAN has moments and with those structures stretched to each one's own lattice, and take r²SCAN's correction for the mesh.", "definitions": "A solution energy is that of putting one guest atom in the crystal, and is positive where that costs energy. The guest comes from body-centred tetragonal In. A removed host atom goes to a reservoir at either of two limits. Each is where the host meets that pure element (body-centred cubic V; N₂ gas) or, if that comes first, where the other element's vacancies cost nothing. Each method has its own limits, which are named as in r²SCAN. These are outer bounds, which ignore antisites, the host's other compounds and any that the guest would form. A relaxation volume is by how much the defect would swell the crystal at a fixed shape (which the bulk modulus also assumes), from the cell's pressure. The strain energy is roughly what that swelling would take off the solution energy, and hasn't been taken off. A route's highest saddle includes the making of any vacancy, and so is its activation energy in equilibrium, along its easiest direction. Routes and sites that aren't listed aren't compared, and may be lower.", "known_errors": "These solution energies haven't been checked against measurements. Interstitials' barriers in compounds haven't been checked against measurements. In compounds, activation energies were on average 51% off the measured ones, and 9 of 10 were too high. That misses our mark for the values. In tests, a final mesh 1.6 times as dense moved 9 solution energies by 0.03 eV on average (0.9% of their size, and 0.06 eV at most). Cells of twice the size moved 15 solution energies by 0.05 eV on average (1.4% of their size, and 0.19 eV at most). VASP in our DFT code's place moved 9 solution energies by 0.01 eV on average (0.3% of their size, and 0.03 eV at most).", "doubts": ["Some of these results are doubtful; see the notes after them."], "host": {"name": "hexagonal VN", "structure": "WC type", "space_group": "P-6m2 (187)", "r²SCAN lattice constants, Å": [2.728, 2.728, 2.633], "r²SCAN bulk modulus, GPa": 359, "supercell": "128 sites, at least 10.53 Å from their images", "formation energy, eV per atom": {"r²SCAN": -1.35, "PBEsol": -1.38, "RPBE": -0.97, "optB86b-vdW": -1.37}, "r²SCAN mean Bader charges, e": {"V": 1.49, "N": -1.49}, "r²SCAN chemical potentials, in eV from the pure elements'": {"V-rich": {"V": 0.0, "N": -2.71}, "N-rich": {"V": -2.71, "N": 0.0}}}, "sites": {"on the V site": {"solution energy, eV": {"against pure V": {"r²SCAN": 6.81, "PBEsol": 6.87, "RPBE": 6.62, "optB86b-vdW": 6.81}, "V-rich": {"r²SCAN": 6.81, "PBEsol": 6.87, "RPBE": 6.62, "optB86b-vdW": 6.81}, "N-rich": {"r²SCAN": 4.1, "PBEsol": 4.11, "RPBE": 4.68, "optB86b-vdW": 4.08}}, "agreement": "r²SCAN, PBEsol, RPBE and optB86b-vdW put its value against pure V from 6.62 to 6.87 eV, a spread of 4% of r²SCAN's value.", "in r²SCAN": {"guest's nearest atoms' distances, Å": {"N": [2.19, 2.19, 2.19, 2.19, 2.19, 2.19], "V": [2.67, 2.67, 2.77, 2.77, 2.77, 2.77, 2.77, 2.77]}, "guest's Bader charge, e": 1.43, "guest's Bader volume, Å³": 10.6, "guest's moment, μB": 0.09, "relaxation volume, Å³": 8.5, "those distances in the perfect crystal, Å": {"N": [2.05, 2.05, 2.05, 2.05, 2.05, 2.05], "V": [2.63, 2.63]}, "guest's distance from the site, Å": 0.0, "largest move of a host atom, Å": 0.14, "strain energy of the fixed cell, eV": 0.08, "atoms around the guest (x y z from it, Å)": "N 1.45 -0.84 -1.41; N 1.45 -0.84 1.41; N -1.45 -0.84 1.41; N 0.00 1.68 -1.41; N -1.45 -0.84 -1.41; N 0.00 1.68 1.41; V 0.00 0.00 -2.67; V 0.00 0.00 2.67; V -1.39 -2.40 0.00; V 1.38 2.40 0.00; V 1.39 -2.40 0.00; V 2.77 0.00 0.00; V -2.77 0.00 0.00; V -1.38 2.40 0.00; N 0.00 -3.15 -1.31; N 2.73 1.57 -1.31; N 0.00 -3.15 1.31; N 2.73 1.57 1.31; N -2.73 1.58 -1.31; N -2.73 1.58 1.31"}}, "on the N site": {"solution energy, eV": {"against pure N": {"r²SCAN": 13.54, "PBEsol": 13.47, "RPBE": 12.45, "optB86b-vdW": 13.26}, "V-rich": {"r²SCAN": 10.83, "PBEsol": 10.72, "RPBE": 10.5, "optB86b-vdW": 10.52}, "N-rich": {"r²SCAN": 13.54, "PBEsol": 13.47, "RPBE": 12.45, "optB86b-vdW": 13.26}}, "agreement": "r²SCAN, PBEsol, RPBE and optB86b-vdW put its value against pure N from 12.45 to 13.54 eV, a spread of 8% of r²SCAN's value.", "in r²SCAN": {"guest's nearest atoms' distances, Å": {"V": [2.31, 2.31, 2.31, 2.31, 2.31, 2.31], "N": [2.67, 2.67, 2.76, 2.76, 2.76, 2.76, 2.76, 2.76]}, "guest's Bader charge, e": -0.09, "guest's Bader volume, Å³": 13.9, "guest's moment, μB": 0.2, "relaxation volume, Å³": 19.4, "those distances in the perfect crystal, Å": {"V": [2.05, 2.05, 2.05, 2.05, 2.05, 2.05], "N": [2.63, 2.63]}, "guest's distance from the site, Å": 0.0, "largest move of a host atom, Å": 0.26, "strain energy of the fixed cell, eV": 0.39, "atoms around the guest (x y z from it, Å)": "V 0.00 -1.79 -1.45; V 0.00 -1.79 1.45; V 1.55 0.90 -1.45; V 1.55 0.90 1.45; V -1.55 0.90 -1.45; V -1.55 0.90 1.45; N 0.00 0.00 -2.67; N 0.00 0.00 2.67; N 1.36 -2.40 0.00; N -1.36 -2.40 0.00; N -2.76 0.03 0.00; N 2.76 0.03 0.00; N -1.40 2.38 0.00; N 1.40 2.38 0.00; V 2.73 -1.58 -1.32; V -2.73 -1.58 -1.32; V 2.73 -1.58 1.32; V -2.73 -1.58 1.32; V 0.00 3.16 -1.32; V 0.00 3.16 1.32"}}, "added, as an interstitial": {"solution energy, eV": {"r²SCAN": 15.66, "PBEsol": 15.82, "RPBE": 15.09, "optB86b-vdW": 15.46}, "agreement": "r²SCAN, PBEsol, RPBE and optB86b-vdW put it from 15.09 to 15.82 eV, a spread of 5% of r²SCAN's value.", "in r²SCAN": {"form": "The guest is on a site of V, 0.08 Å from its centre. An atom of V (2.5 Å from the guest) lies off the sites, 1.74 Å from an atom of N.", "guest's nearest atoms' distances, Å": {"N": [2.17, 2.17, 2.18, 2.18, 2.27, 2.28], "V": [2.5, 2.68, 2.7, 2.7, 2.76, 2.8, 2.8]}, "guest's Bader charge, e": 1.4, "guest's Bader volume, Å³": 10.8, "guest's moment, μB": 0.02, "relaxation volume, Å³": 27.1, "atoms around the guest (x y z from it, Å)": "N -1.37 -0.89 1.43; N 0.08 1.63 1.43; N 0.06 1.65 -1.42; N -1.40 -0.88 -1.42; N 1.48 -0.85 1.49; N 1.26 -0.73 -1.75; V 2.15 -1.24 -0.34; V 0.08 -0.04 2.68; V -1.31 2.36 0.01; V -2.70 -0.04 0.01; V -0.03 0.02 -2.76; V -1.36 -2.45 0.01; V 1.44 2.40 0.01; V 3.24 0.29 0.16; V 1.37 -2.95 0.16; N -2.66 1.54 -1.30; N -2.65 1.53 1.33; N 2.81 1.61 -1.32; N 0.01 -3.23 -1.32", "strain energy of the fixed cell, eV": 0.76}}}, "compared": {"V-rich": {"lowest of these sites": {"r²SCAN": "V site", "PBEsol": "V site", "RPBE": "V site", "optB86b-vdW": "V site"}, "each route's highest saddle over the guest on its lowest site, eV": {"as an interstitial": {"r²SCAN": 10.83, "PBEsol": 10.96, "RPBE": 10.33, "optB86b-vdW": 10.59}, "by V vacancies": {"r²SCAN": 6.38, "PBEsol": 6.84, "RPBE": 5.83, "optB86b-vdW": 6.63}, "by N vacancies": {"r²SCAN": 7.85, "PBEsol": 7.44, "RPBE": 7.14, "optB86b-vdW": 7.25}}, "lowest of these routes": {"r²SCAN": "by V vacancies", "PBEsol": "by V vacancies", "RPBE": "by V vacancies", "optB86b-vdW": "by V vacancies"}}, "N-rich": {"lowest of these sites": {"r²SCAN": "V site", "PBEsol": "V site", "RPBE": "V site", "optB86b-vdW": "V site"}, "each route's highest saddle over the guest on its lowest site, eV": {"as an interstitial": {"r²SCAN": 13.54, "PBEsol": 13.72, "RPBE": 12.27, "optB86b-vdW": 13.33}, "by V vacancies": {"r²SCAN": 3.67, "PBEsol": 4.09, "RPBE": 3.88, "optB86b-vdW": 3.9}, "by N vacancies": {"r²SCAN": 15.97, "PBEsol": 15.71, "RPBE": 12.98, "optB86b-vdW": 15.46}}, "lowest of these routes": {"r²SCAN": "by V vacancies", "PBEsol": "by V vacancies", "RPBE": "by V vacancies", "optB86b-vdW": "by V vacancies"}}}, "notes_on_the_results": {"doubts": ["The final run for the guest on the N site fell 0.19 eV into another electronic or magnetic state, and the atoms weren't relaxed again.", "The route by V vacancies has doubts, which its own record lists.", "The route by N vacancies has doubts, which its own record lists."]}, "run_times": ["r²SCAN relaxation of the perfect supercell, in our DFT code (128 atoms): 50 s on 16 vCPUs (AMD EPYC).", "r²SCAN single points at the full cutoff, on the fine mesh with a search for lower electronic states, and on the coarse mesh, in our DFT code (128 atoms): 379 s on 32 vCPUs (AMD EPYC).", "single points in PBEsol, RPBE, optB86b-vdW, in our DFT code (128 atoms): 97 s on 8 vCPUs (AMD EPYC).", "relaxations of a reference crystal or molecule in each functional, in our DFT code, 8 runs (1 to 2 atoms): 8 to 26 s each on 8 vCPUs (AMD EPYC).", "a search for single sites' forms with the learned potential PET-OMat-S 1.0, which only proposes structures, 2 runs (128 atoms): 55 to 62 s each on 4 vCPUs (Intel Xeon).", "r²SCAN relaxations of one site, in our DFT code, 2 runs (128 atoms): 80 to 90 s each on 8 vCPUs (AMD EPYC 9755).", "r²SCAN single points at the full cutoff, on the fine mesh with a search for lower electronic states, and on the coarse mesh, in our DFT code, 5 runs (128 to 129 atoms): 40 to 96 s each on one H100.", "single points in PBEsol, RPBE, optB86b-vdW, in our DFT code, 3 runs (128 to 129 atoms): 31 to 37 s each on one H100.", "a search for forms and paths with the learned potential PET-OMat-S 1.0, which only proposes structures (129 atoms): 3,534 s on 8 vCPUs (Intel Xeon).", "a stretch of the search for the lowest path, which is many r²SCAN relaxations and elastic bands, in our DFT code (129 atoms): 773 s on one H100."]}